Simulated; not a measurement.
{"formula": "NaPtRhO4", "space_group": "Imma", "property": "spin–orbit splittings at the band edges", "method": {"name": "r²SCAN with spin–orbit coupling", "program": "dft", "known_error": "In our tests on 11 semiconductors with no atom heavier than tellurium, r²SCAN's split-off energies were typically 5% under the measured ones (in Carrier and Wei, arXiv:cond-mat/0403409), while its gaps are usually too narrow, and its spin splittings have had only one test against measurement (Sakano et al., arXiv:1205.3005)."}, "notes": ["The bands, and so the gap, were made self-consistent with spin–orbit coupling, with no atom moved.", "The crystal has an inversion, which with time reversal keeps every level twofold, so no band's spins are split.", "Coordinates of k are in the reciprocal axes of the conventional cell.", "The remaining notes are on the crystal's structure and ground state.", "In our tests on compounds of Rh, Ir, Pd, Pt or Au with oxygen or a halogen, the gap in r²SCAN was typically 30 to 50% narrower than HSE06's, which may itself be too wide."], "values": {"r²SCAN_gap_without_the_coupling_eV": 1.46, "r²SCAN_gap_with_the_coupling_eV": 1.5, "valence_top_at": "zone-boundary point k = (0, 0.5, 0.5)", "conduction_bottom_at": "near k = (0.46, 0.38, 0)", "valence_spin_splitting_meV": 0, "valence_spin_splitting_coefficient_α_eV_Å": 0, "conduction_spin_splitting_meV": 0, "conduction_spin_splitting_coefficient_α_eV_Å": 0}, "structure": {"cell": {"a": 6.235, "b": 6.266, "c": 8.839}, "sites": [["Na", "4e", 0, 0.25, 0.6274], ["Pt", "4a", 0, 0, 0], ["Rh", "4c", 0.25, 0.25, 0.25], ["O", "8h", 0, 0.0389, 0.2286], ["O", "8i", 0.2079, 0.25, 0.0188]], "relaxed_in": "r²SCAN", "starting_structure": "a calculated one from the Alexandria database"}, "ground_state": {"method": "r²SCAN", "program": "dft", "energy_above_hull_meV_per_atom": 2, "magnetic_order": "none"}, "notes_on_the_results": {"notes": ["Without the coupling, neither edge is a threefold level that lies clear of the other bands, so no split-off energy is given."]}, "run_times": {"this_property": ["r²SCAN+SOC single point with band energies (14 atoms, 4×4×4 k-mesh, with a search for the band edges over many further k-points): 12 s on 16 vCPUs (Intel Xeon)."]}}